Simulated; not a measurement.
{"formula": "Ti2GeSi", "space_group": "Amm2", "property": "band gap", "method": {"name": "HSE06, without phonons or spin–orbit coupling", "program": "dft", "known_error": "In our tests HSE06 closed several narrow gaps, of up to 0.3 eV, and an optical one of 0.75 eV. A zero can also be false where the real crystal has a lower symmetry."}, "structure": {"cell": {"a": 3.633, "b": 3.563, "c": 9.473}, "sites": [["Ti", "2a", 0, 0, 0], ["Ti", "2b", 0.5, 0, 0.2858], ["Ge", "2a", 0, 0, 0.7285], ["Si", "2b", 0.5, 0, 0.5533]], "relaxed_in": "r²SCAN", "starting_structure": "a calculated one from the Alexandria database"}, "values": {"band_gap_eV": 0.0}, "ground_state": {"method": "r²SCAN", "program": "dft", "energy_above_hull_meV_per_atom": 34, "band_gap_eV": 0.0, "magnetic_order": "none"}, "run_times": {"this_property": ["HSE06 single point with band energies (4 atoms, 288 k-points, bands at 11 k-points): 90 s on 16 vCPUs (AMD EPYC)."]}}